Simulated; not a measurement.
{"formula": "BaPr2PdO5", "space_group": "P4/mbm", "property": "phonon spectrum", "method": {"name": "harmonic phonons by finite displacements in r²SCAN", "program": "Our DFT code for the forces and phonopy 4.13 for the interpolation, with our own scripts for the force constants and sums", "known_error": "In our tests of r²SCAN on insulators without moments, the highest optical frequency at Γ, without any longitudinal shift, was typically 1.3% from the measured one (91 crystals) and the entropy at 298 K 1.2% (62), with nine in ten within about 6 and 4%, but one soft polar mode was 30% too low."}, "notes": ["The force constants are from frozen waves at 6 distinct wavevectors, on a superlattice that is at least 11 Å across.", "The LO–TO splitting is from Born charges and ε∞ found by perturbation theory in our DFT code with r²SCAN.", "The sums over the modes are given whether or not the crystal survives to each temperature, and leave out anharmonicity and thermal expansion.", "The sums also lack the part of the 4f electrons that are held in the core.", "An instability between the calculated wavevectors could be missed, as could a weak one to a uniform strain.", "The Debye temperature is that of a Debye spectrum with the same mean frequency, and can lie far from the usual one, which rests on the sound waves.", "The dispersion's lines are in the reciprocal axes of the conventional cell, and run from Γ up to the wave that doubles the primitive cell. A point with * is interpolated, which is least sure for the lowest branches, and can make a real mode imaginary. At ζ = 0 the longitudinal modes have their shift for that direction.", "Our tests of these vibrations against measurement had no crystal with a partly filled 4f shell in the core.", "The remaining notes are on the crystal's structure and ground state.", "Pr is calculated as trivalent, with its 4f electrons held in the core, so their moment and levels are left out. Its PAW file is pslibrary's, regenerated with an added f projector that was set by agreement with VASP.", "Pr's filled 4f level can really lie above the anions' bands, and narrow the gap greatly.", "The gap in r²SCAN is usually too narrow, unless a real 4f level lies inside it."], "values": {"has_imaginary_modes": false, "highest_frequency_cm-1": 683, "optical_frequencies_at_gamma_cm-1": [78, 81, 81, 81, 84, 84, 88, 115, 120, 120, 122, 124, 124, 158, 158, 163, 168, 171, 174, 174, 188, 188, 198, 214, 229, 229, 230, 234, 234, 238, 254, 279, 323, 323, 333, 334, 334, 341, 348, 366, 376, 417, 417, 569, 577, 598, 598, 633, 633, 670, 683], "frequencies_at_zone_boundary_cm-1": {"X": [57, 57, 64, 64, 85, 85, 91, 91, 98, 98, 119, 119, 120, 120, 136, 136, 148, 148, 156, 156, 163, 163, 177, 177, 197, 197, 205, 205, 226, 226, 228, 228, 287, 287, 305, 305, 344, 344, 346, 346, 347, 347, 393, 393, 416, 416, 572, 572, 599, 599, 650, 650, 680, 680], "Z": [58, 58, 65, 69, 69, 77, 77, 88, 91, 99, 116, 116, 121, 128, 128, 136, 163, 166, 166, 168, 168, 174, 181, 181, 182, 186, 208, 229, 229, 240, 250, 269, 274, 275, 275, 307, 307, 325, 327, 327, 355, 359, 393, 402, 419, 419, 574, 574, 617, 639, 639, 645, 672, 676], "M": [63, 63, 69, 69, 93, 93, 97, 97, 97, 97, 107, 107, 113, 113, 126, 126, 147, 147, 150, 150, 173, 173, 181, 181, 188, 188, 192, 192, 196, 196, 258, 258, 292, 292, 319, 319, 341, 341, 345, 345, 351, 351, 359, 359, 449, 449, 574, 574, 598, 598, 634, 634, 683, 683], "R": [68, 68, 71, 71, 74, 74, 97, 97, 106, 106, 118, 118, 125, 125, 134, 134, 146, 146, 169, 169, 174, 174, 188, 188, 209, 209, 218, 218, 220, 220, 254, 254, 263, 263, 308, 308, 318, 318, 354, 354, 359, 359, 378, 378, 402, 402, 575, 575, 628, 628, 653, 653, 655, 655], "A": [72, 72, 72, 72, 77, 77, 83, 83, 116, 116, 122, 122, 124, 124, 162, 162, 162, 162, 165, 165, 175, 175, 197, 197, 204, 204, 205, 205, 217, 217, 218, 218, 293, 293, 310, 310, 322, 322, 350, 350, 353, 353, 358, 358, 407, 407, 575, 575, 638, 638, 643, 643, 652, 652]}, "dispersion_cm-1": {"(ζ, 0, 0)": {"ζ = 0": [0, 0, 0, 78, 81, 81, 81, 84, 88, 89, 115, 120, 120, 122, 124, 138, 158, 163, 167, 168, 171, 174, 174, 188, 196, 198, 214, 229, 229, 230, 234, 238, 254, 279, 291, 323, 329, 333, 334, 341, 348, 366, 376, 406, 417, 426, 569, 577, 598, 598, 633, 670, 675, 683], "ζ = 1/4*": [31, 37, 60, 73, 76, 83, 84, 88, 89, 104, 104, 117, 120, 125, 134, 140, 147, 152, 164, 167, 169, 173, 177, 181, 191, 198, 213, 215, 221, 227, 232, 235, 275, 283, 290, 326, 332, 336, 343, 343, 348, 360, 378, 403, 416, 422, 570, 576, 599, 599, 638, 663, 678, 682], "ζ = 1/2": [57, 57, 64, 64, 85, 85, 91, 91, 98, 98, 119, 119, 120, 120, 136, 136, 148, 148, 156, 156, 163, 163, 177, 177, 197, 197, 205, 205, 226, 226, 228, 228, 287, 287, 305, 305, 344, 344, 346, 346, 347, 347, 393, 393, 416, 416, 572, 572, 599, 599, 650, 650, 680, 680]}, "(ζ, ζ, 0)": {"ζ = 0": [0, 0, 0, 78, 81, 81, 81, 84, 88, 89, 115, 120, 120, 122, 124, 138, 158, 163, 167, 168, 171, 174, 174, 188, 196, 198, 214, 229, 229, 230, 234, 238, 254, 279, 291, 323, 329, 333, 334, 341, 348, 366, 376, 406, 417, 426, 569, 577, 598, 598, 633, 670, 675, 683], "ζ = 1/4*": [42, 45, 71, 73, 77, 81, 85, 88, 105, 107, 108, 109, 118, 122, 129, 145, 146, 147, 156, 162, 174, 174, 174, 178, 189, 189, 199, 206, 210, 228, 228, 249, 278, 293, 305, 319, 338, 339, 344, 346, 347, 356, 361, 393, 427, 436, 571, 575, 598, 599, 634, 655, 680, 683], "ζ = 1/2": [63, 63, 69, 69, 93, 93, 97, 97, 97, 97, 107, 107, 113, 113, 126, 126, 147, 147, 150, 150, 173, 173, 181, 181, 188, 188, 192, 192, 196, 196, 258, 258, 292, 292, 319, 319, 341, 341, 345, 345, 351, 351, 359, 359, 449, 449, 574, 574, 598, 598, 634, 634, 683, 683]}, "(0, 0, ζ)": {"ζ = 0": [0, 0, 0, 78, 81, 81, 84, 84, 88, 113, 115, 120, 120, 122, 124, 124, 158, 158, 163, 168, 171, 174, 174, 188, 188, 203, 214, 229, 229, 230, 234, 234, 238, 279, 291, 323, 323, 333, 334, 334, 341, 366, 376, 390, 417, 417, 569, 598, 598, 633, 633, 670, 679, 683], "ζ = 1/4*": [37, 37, 72, 74, 74, 75, 83, 83, 88, 104, 116, 116, 117, 118, 130, 130, 156, 156, 164, 172, 177, 177, 181, 191, 191, 195, 208, 209, 209, 238, 243, 264, 264, 276, 280, 322, 322, 327, 327, 334, 346, 361, 385, 396, 418, 418, 585, 585, 587, 638, 638, 670, 671, 678], "ζ = 1/2": [58, 58, 65, 69, 69, 77, 77, 88, 91, 99, 116, 116, 121, 128, 128, 136, 163, 166, 166, 168, 168, 174, 181, 181, 182, 186, 208, 229, 229, 240, 250, 269, 274, 275, 275, 307, 307, 325, 327, 327, 355, 359, 393, 402, 419, 419, 574, 574, 617, 639, 639, 645, 672, 676]}}, "density_of_states": {"bin_width_cm-1": 40, "percent_of_modes": [0, 9, 12, 13, 13, 10, 4, 5, 11, 4, 3, 0, 0, 0, 5, 3, 6, 1]}, "mean_frequency_cm-1": 268, "mean_frequency_by_element_cm-1": {"Ba": 84, "Pr": 148, "Pd": 208, "O": 364}, "debye_temperature_of_the_mean_frequency_K": 514, "widest_gap_cm-1": 120, "branch_groups": [{"branches": 46, "range_cm-1": [0, 449], "kinetic_energy_percent": {"O": 49, "Pr": 26, "Ba": 13, "Pd": 12}}, {"branches": 8, "range_cm-1": [569, 683], "kinetic_energy_percent": {"O": 94}}], "zero_point_energy_meV_per_atom": 49.8, "vibrational_free_energy_meV_per_atom": {"50 K": 49, "100 K": 47, "200 K": 33, "298 K": 10, "600 K": -100, "1000 K": -303}, "vibrational_entropy_J_per_K_mol_atoms": {"50 K": 2.5, "100 K": 8.2, "200 K": 18.6, "298 K": 26.4, "600 K": 42.3, "1000 K": 54.6}, "isochoric_heat_capacity_J_per_K_mol_atoms": {"50 K": 5.1, "100 K": 11.6, "200 K": 18.2, "298 K": 21.1, "600 K": 23.8, "1000 K": 24.5}, "isochoric_specific_heat_at_298_K_J_per_g_K": 0.313, "mean_on_site_force_constant_N_per_m": {"Ba": 69, "Pr": 217, "Pd": 383, "O": 153}, "rms_displacement_along_one_axis_at_298_K_Å": {"Ba": 0.099, "Pr": 0.066, "Pd": 0.062, "O": 0.095}, "rms_displacement_along_one_axis_at_0_K_Å": {"Ba": 0.04, "Pr": 0.031, "Pd": 0.032, "O": 0.062}, "rms_displacement_by_axis_at_298_K_Å": {"Ba": {"c": 0.101, "perpendicular to c": 0.097}, "Pr": {"c": 0.072, "perpendicular to c": 0.063}, "Pd": {"c": 0.054, "perpendicular to c": 0.066}, "O": {"c": 0.091, "perpendicular to c": 0.096}}}, "structure": {"cell": {"a": 6.822, "c": 5.936}, "sites": [["Ba", "2a", 0, 0, 0], ["Pr", "4h", 0.1724, 0.6724, 0.5], ["Pd", "2d", 0, 0.5, 0], ["O", "2b", 0, 0, 0.5], ["O", "8k", 0.3596, 0.8596, 0.2481]], "relaxed_in": "r²SCAN", "starting_structure": "a measured one from the Crystallography Open Database"}, "ground_state": {"method": "r²SCAN", "program": "our DFT code", "energy_above_hull_meV_per_atom": 0, "magnetic_order_without_4f_moments": "none"}, "notes_on_the_results": {"notes": ["The optical frequencies at Γ are without the shift of the longitudinal modes, which takes none above the highest.", "The zone's boundary is listed only where a wave doubles the cell. The softest mode there has 54% of its kinetic energy on Ba and 33% on Pr, and moves the atoms mostly along c. Ba moves furthest."]}, "run_times": {"this_property": ["Our DFT code, r²SCAN single point (18 atoms, 64 k-points): 20 s on 4 vCPUs (AMD EPYC).", "Our DFT code, r²SCAN single point, 42 runs: from 11 s (18 atoms, 64 k-points) to 45 s (36 atoms, 32 k-points) on 16 vCPUs (AMD EPYC), summing to 15 min.", "Our DFT code, r²SCAN DFPT permittivity and Born charges with their ground state (18 atoms, 48 k-points, 96-point k-mesh for the field's response in a reduced basis): 2.1 min on 16 vCPUs (AMD EPYC).", "phonopy, phonon spectrum and thermal properties from given force constants (18 atoms): 3 s on 4 vCPUs (AMD EPYC).", "phonopy, phonon density of states from given force constants (18 atoms): 2 s on 4 vCPUs (AMD EPYC).", "phonopy, phonon dispersion from given force constants (18 atoms): 2 s on 4 vCPUs (AMD EPYC).", "Together these used 4.6 vCPU-hours."]}}